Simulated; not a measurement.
{"formula": "Mg2BN2Br", "space_group": "C2/c", "property": "Seebeck coefficient against doping and temperature", "of": {"carriers": "holes"}, "method": {"name": "Boltzmann equation at a constant relaxation time, on r²SCAN's bands with spin–orbit coupling", "program": "The DFT code and BoltzTraP2 26.3.1", "known_error": "In our only tests with gaps over 1 eV in r²SCAN, on three oxides and TiCoSb, whose gaps reach 2.2 eV, it fell short of all 14 measured coefficients, typically by a third."}, "notes": ["BoltzTraP2 interpolated the bands from 296 k-points that symmetry leaves distinct, and misses further points near the edges by about 1 meV.", "Each mass is that of one parabolic band with as many holes and the same conductivity or Seebeck coefficient.", "The values without an axis are for grains of all orientations side by side. In so low a symmetry the axes are the conductivity's principal ones, which are found anew at each doping and temperature.", "While one sign of carrier conducts, the coefficient depends on how the relaxation time changes with energy, and not on its length. The second set of values has scattering in proportion to the density of states, which in doped crystals missed measurements by more, nearly always falling short, and sometimes had the wrong sign.", "Doping only moves the Fermi level in the static crystal's bands, which is crude at 10²¹ per cm³. Phonon drag and polarons are left out, and whether the crystal can be so doped or so heated isn't calculated.", "The remaining notes are on the crystal's structure and ground state.", "The gap in r²SCAN is typically 20 to 30% too narrow, by our tests."], "caution": "Some of these results are doubtful; see the notes after them.", "values": {"net_doping_per_cm3": [1e+18, 1e+19, 1e+20, 1e+21], "seebeck_coefficient_microvolt_per_K": {"300 K": [662, 464, 270, 103], "600 K": [746, 548, 351, 162], "900 K": [789, 590, 392, 198]}, "seebeck_coefficient_with_scattering_by_density_of_states_microvolt_per_K": {"300 K": [598, 400, 209, 60], "600 K": [692, 494, 298, 118], "900 K": [744, 546, 348, 159]}, "seebeck_coefficient_by_axis_microvolt_per_K": {"best conducting": {"300 K": [666, 469, 276, 114], "600 K": [759, 561, 364, 175], "900 K": [801, 603, 405, 210]}, "second": {"300 K": [656, 458, 263, 89], "600 K": [725, 526, 329, 134], "900 K": [760, 561, 363, 166]}, "third": {"300 K": [660, 462, 268, 106], "600 K": [762, 563, 367, 185], "900 K": [817, 619, 422, 231]}}, "conductivity_over_relaxation_time_1e18_per_ohm_m_s": {"300 K": [0.014, 0.14, 1.4, 12], "600 K": [0.011, 0.11, 1.1, 9.6], "900 K": [0.0088, 0.088, 0.87, 8.0]}, "conductivity_over_relaxation_time_by_axis_1e18_per_ohm_m_s": {"best conducting": {"300 K": [0.02, 0.2, 2.0, 18], "600 K": [0.017, 0.17, 1.7, 16], "900 K": [0.015, 0.15, 1.5, 14]}, "second": {"300 K": [0.018, 0.17, 1.7, 14], "600 K": [0.012, 0.12, 1.2, 10], "900 K": [0.0089, 0.089, 0.88, 7.5]}, "third": {"300 K": [0.0037, 0.037, 0.37, 3.0], "600 K": [0.0031, 0.031, 0.3, 2.8], "900 K": [0.0028, 0.028, 0.27, 2.6]}}, "fermi_level_below_the_valence_band_top_eV": {"300 K": [-0.14, -0.08, -0.01, 0.08], "600 K": [-0.33, -0.21, -0.09, 0.05], "900 K": [-0.55, -0.37, -0.19, 0.01]}, "conductivity_mass_in_electron_masses": {"300 K": [2.0, 2.0, 2.1, 2.4], "600 K": [2.6, 2.6, 2.6, 2.9], "900 K": [3.2, 3.2, 3.2, 3.5]}, "seebeck_mass_in_electron_masses": {"300 K": [3.7, 3.7, 3.7, 3.7], "600 K": [3.5, 3.5, 3.5, 3.4], "900 K": [3.3, 3.3, 3.3, 3.1]}, "highest_power_factor_over_relaxation_time_1e10_W_per_m_K2_s": {"300 K": 14, "600 K": 25, "900 K": 31}, "doping_at_that_power_factor_per_cm3": {"300 K": 5e+20, "600 K": 9e+20, "900 K": 1e+21}, "seebeck_coefficient_at_that_power_factor_microvolt_per_K": {"300 K": 150, "600 K": 174, "900 K": 198}, "gap_of_these_bands_eV": 3.96}, "structure": {"cell": {"a": 9.143, "b": 6.618, "c": 6.49, "beta": 109.36}, "sites": [["Mg", "8f", 0.2421, 0.1029, 0.1637], ["B", "4e", 0, 0.8869, 0.25], ["N", "8f", 0.1549, 0.1126, 0.822], ["Br", "4e", 0, 0.3693, 0.25]], "relaxed_in": "r²SCAN", "starting_structure": "a calculated one from the Materials Project"}, "ground_state": {"method": "r²SCAN", "program": "dft", "energy_above_hull_meV_per_atom": 6, "magnetic_order": "none"}, "notes_on_the_results": {"notes": ["The bands have a gap of 3.96 eV, against a gap of 3.97 eV without spin–orbit coupling.", "Within 0.3 eV of their top, the valence bands have maxima at a point near k = (0.56, 0, 0.13) (2 valleys) and at a point near k = (0, 0.61, 0) (2 valleys, 0.26 eV lower). Here k is in the reciprocal axes of the conventional cell. Valleys with a barrier of under 15 meV between them count as one.", "The highest power factor is sought among the dopings of 10¹⁷ to 10²¹ per cm³ that give the coefficient the carriers' own sign, and leave the Fermi level within 0.5 eV of the gap. At 900 K it is still rising at one of those limits."]}, "run_times": {"this_property": ["r²SCAN+SOC single point with band energies, 3 runs (12 atoms, 48 k-points): from 15 s (bands at 46 k-points) to 39 s (bands at 231 k-points) on 16 vCPUs (Intel Xeon), summing to 70 s.", "BoltzTraP2, band interpolation and Boltzmann transport (12 atoms, 8 bands, 296 irreducible k-points): 5 s on 4 vCPUs (AMD EPYC).", "BoltzTraP2, band interpolation and search for valleys (12 atoms, 8 bands, 296 irreducible k-points): 3 s on 4 vCPUs (AMD EPYC).", "Together these used 19 vCPU-minutes."]}}